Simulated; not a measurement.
{"material": "amorphous SiO₂/largely crystalline HfO₂ with an oxide layer of 50% Ce and 50% Sn", "family": "dipole layers between amorphous silica and largely crystalline hafnia", "design": {"dopant": "Sn", "codopant": "Ce", "share": 50}, "added_cations_1e14_per_cm2": {"Ce": 3.63, "Sn": 3.63}, "method": "Learned potentials made this structure. NEP89 quenched the two films, and PET-MAD relaxed them, and then, with every mass set to 25 u, melted the middle of the stack at 5000 K, held it at 3200 K for 4.5 ps, cooled it to 1400 K in 9 ps and then to 100 K, and relaxed it. r²SCAN at 500 eV (PAW, Γ point, dipole correction) then relaxed it for up to 12 steps, towards 0.12 eV/Å. Atoms tagged 0 stayed where the potentials put them, and those tagged 2 moved as one body. The undoped stacks' and crystalline oxides' values were calculated beforehand in the DFT code, with the same PAW files. A threshold shift is the vacuum step of a blank, which is the same stack with a layer of HfO₂, less this stack's.", "check_against_measurements": "This method missed its check: for six elements, differences between mean shifts were 0.32 V off, where 0.25 was allowed and predicting no change gives 0.44. That supports a large change's direction, and not its size. The other quantities are unchecked. No measured shift was compared for Ce. No measured shift was compared for Sn.", "limits": "There is no silicon channel, gate metal or fixed charge, and the layer was put at the interface by hand. The potentials have no explicit long-range electrostatics. PET-MAD's energies favour large dipoles more than r²SCAN's do, so it probably exaggerates differences between layers. The slab's free faces can set its gap. The melt's height is fixed by an assumed volume for each oxide, which the added thickness mostly repeats.", "note": "This is one small glass. Its step scatters from glass to glass by 0.6 to 1.2 V, depending on the layer, so only the mean of many is a prediction. A state's shares are as the DFT code divides it among the atoms, and another division would give other shares.", "zero_of_the_shifts": "The blank only adds HfO₂ to HfO₂, which should shift nothing, yet its vacuum step lies 0.26 ± 0.05 V from that of the stack with no layer, for an unknown cause. So the zero of these shifts is unsure by about that much, and those from the blank were mostly more negative than the measured ones.", "threshold_shift_of_all_cells_V": {"mean": -0.331, "standard_error": 0.055, "cells": 119, "mean_from_the_stack_with_no_layer": -0.073}, "r2SCAN": {"vacuum_step_hafnia_less_silica_eV": -0.988, "slab_gap_eV": 1.183, "highest_filled_state_shares": {"Si": 0.0, "O": 0.95, "Hf": 0.05, "Ce": 0.0, "Sn": 0.0}, "lowest_empty_state_shares": {"Si": 0.0, "O": 0.05, "Hf": 0.0, "Ce": 0.95, "Sn": 0.0}, "threshold_shift_V": -0.795, "largest_force_left_eV_per_angstrom": 1.218, "dopants": {"Ce": {"effective_coordination_number": 5.69, "oxygen_bond_angstrom": 2.273, "share_of_its_oxygens_on_Si": 0.14, "share_of_its_oxygens_on_Hf": 0.9}, "Sn": {"effective_coordination_number": 4.9, "oxygen_bond_angstrom": 2.024, "share_of_its_oxygens_on_Si": 0.61, "share_of_its_oxygens_on_Hf": 0.39}}, "Si_O_Si_bridges": 41, "oxygens_on_one_Si": 15, "O_O_bonds": 0}, "structure_from_the_learned_potentials": {"cell_angstrom": [10.5, 10.5, 30.0], "elements": "Si Si Si O O Si O Si O O O O O Si O Si O Si O O O Si O O Si O O O O O Si Si Si O Si Si O Si O O O O Si O Si O O O O O Si Si O O O Si Si O O O Si O O Si O O O O O O O O O O Hf O Hf Hf Hf O O Hf O O O O O O Hf Hf O Hf Hf O O Hf Hf O O Hf Hf Hf O O O Hf O Hf O Hf Hf O O O O O Hf O O Hf O O O O O O O O O O Hf O O O O O Hf O O Hf O O O Hf O O Ce Ce O O O O Sn Sn O O O Sn O O O O Ce O O Ce Sn O", "tags": "011111111000010101011101111100100011001111100111110000000001000010010111211122221121122112212122121221212111221211121122111121211211222121222221111111111111111111111111", "positions_angstrom": [[6.223, 4.49, 6.803], [5.586, 4.649, 9.613], [0.086, 2.104, 11.622], [2.766, 3.427, 10.693], [0.092, 9.372, 13.989], [2.329, 7.254, 12.166], [1.168, 4.954, 9.261], [0.934, 5.941, 14.359], [2.153, 8.746, 11.492], [4.187, 0.811, 6.153], [7.568, 8.087, 6.254], [6.368, 3.982, 8.331], [7.666, 4.291, 6.055], [5.087, 7.416, 12.897], [9.73, 7.758, 7.736], [4.11, 2.637, 11.213], [4.166, 2.169, 8.347], [7.825, 0.913, 12.319], [9.373, 4.705, 7.99], [9.159, 1.913, 12.474], [3.94, 2.437, 12.779], [7.89, 7.57, 17.118], [4.89, 8.663, 6.608], [1.01, 6.822, 12.998], [9.425, 8.87, 12.958], [6.49, 5.894, 10.177], [8.76, 7.484, 13.409], [6.763, 8.956, 10.752], [3.679, 10.112, 8.446], [10.27, 10.38, 7.463], [7.222, 10.16, 9.728], [9.988, 9.17, 8.477], [6.169, 7.696, 7.063], [6.127, 0.39, 8.628], [6.158, 7.509, 10.24], [2.613, 4.912, 10.002], [9.416, 6.224, 5.706], [9.2, 7.764, 6.201], [10.129, 3.164, 10.436], [3.508, 7.188, 13.285], [1.947, 1.741, 15.358], [10.073, 8.872, 11.439], [0.916, 9.513, 10.766], [8.571, 9.499, 9.154], [10.389, 3.931, 9.002], [4.904, 7.498, 11.261], [7.616, 0.878, 10.715], [5.398, 3.534, 10.779], [2.544, 6.111, 11.062], [8.258, 10.008, 12.962], [9.216, 4.729, 6.36], [3.746, 9.859, 6.826], [6.428, 7.874, 8.687], [5.076, 3.48, 6.198], [2.205, 9.547, 6.286], [0.645, 10.102, 6.13], [0.906, 2.618, 6.46], [0.977, 9.071, 9.097], [0.717, 1.18, 5.658], [4.044, 5.126, 9.196], [3.995, 2.358, 6.727], [5.842, 6.102, 6.765], [2.51, 2.918, 6.335], [4.596, 0.791, 9.109], [4.306, 1.107, 10.65], [0.59, 2.769, 8.081], [10.373, 3.712, 5.784], [0.75, 0.685, 11.057], [10.183, 8.895, 5.435], [6.102, 6.235, 13.309], [0.099, 0.297, 16.858], [5.476, 8.85, 13.55], [9.67, 4.616, 22.743], [6.606, 1.604, 13.052], [2.913, 1.881, 20.362], [5.974, 0.632, 18.622], [0.921, 0.48, 23.036], [6.17, 8.389, 24.133], [2.666, 3.142, 24.135], [6.17, 9.863, 22.744], [0.062, 2.704, 18.892], [9.573, 1.537, 20.3], [6.169, 1.89, 22.55], [8.166, 1.934, 18.685], [4.132, 7.531, 18.73], [4.418, 1.846, 24.508], [0.919, 1.851, 24.508], [4.528, 0.693, 20.879], [6.278, 1.771, 20.299], [9.669, 3.144, 24.135], [2.671, 9.866, 22.75], [9.549, 6.85, 20.235], [6.166, 3.141, 24.135], [6.32, 5.19, 18.445], [0.919, 7.099, 24.509], [9.672, 8.393, 24.137], [1.147, 2.053, 17.113], [2.67, 1.893, 22.55], [7.693, 4.022, 14.342], [4.419, 0.479, 23.035], [4.417, 5.727, 23.028], [6.13, 5.061, 20.376], [6.172, 7.139, 22.546], [7.343, 3.475, 20.415], [7.915, 1.846, 24.506], [2.955, 7.157, 17.011], [2.099, 6.172, 18.59], [1.067, 9.822, 19.164], [7.92, 7.096, 24.502], [0.918, 5.732, 23.032], [2.669, 7.155, 20.36], [0.915, 4.293, 24.562], [0.591, 8.177, 20.142], [10.242, 3.338, 16.34], [2.884, 9.16, 20.1], [4.418, 4.287, 24.556], [0.321, 9.019, 15.905], [7.812, 6.028, 20.947], [9.675, 1.895, 22.552], [2.67, 8.391, 24.135], [4.511, 3.055, 15.293], [9.625, 10.384, 19.196], [2.46, 0.886, 18.583], [0.962, 5.864, 20.887], [7.918, 4.288, 24.558], [7.859, 0.68, 20.98], [9.672, 9.865, 22.748], [1.945, 3.492, 20.649], [8.433, 6.003, 16.54], [6.168, 4.613, 22.743], [6.421, 2.304, 14.897], [4.03, 8.848, 16.435], [4.421, 7.094, 24.502], [2.668, 7.142, 22.548], [9.68, 7.145, 22.549], [2.396, 3.546, 17.808], [7.918, 5.728, 23.031], [6.628, 3.136, 16.821], [2.666, 4.615, 22.747], [7.919, 0.477, 23.035], [4.421, 9.536, 24.56], [7.918, 9.537, 24.561], [0.922, 9.541, 24.565], [1.153, 4.484, 19.232], [6.217, 0.436, 15.745], [6.739, 8.876, 17.5], [4.562, 9.6, 18.703], [4.625, 4.003, 17.384], [6.817, 7.373, 15.703], [8.981, 8.652, 16.401], [8.434, 1.672, 15.28], [1.184, 7.008, 15.618], [2.76, 3.032, 14.177], [5.739, 9.044, 15.474], [4.302, 5.889, 20.897], [1.603, 8.749, 17.5], [0.989, 0.763, 20.824], [9.589, 3.13, 14.428], [8.484, 7.491, 18.666], [0.812, 2.788, 12.968], [4.136, 5.725, 16.412], [9.754, 5.21, 19.065], [8.34, 4.081, 17.829], [4.702, 3.128, 19.781], [9.97, 5.191, 14.283], [8.084, 0.331, 17.322], [7.806, 6.061, 14.422], [2.088, 4.829, 14.496]]}, "structure_after_r2SCAN": {"cell_angstrom": [10.5, 10.5, 30.0], "elements": "Si Si Si O O Si O Si O O O O O Si O Si O Si O O O Si O O Si O O O O O Si Si Si O Si Si O Si O O O O Si O Si O O O O O Si Si O O O Si Si O O O Si O O Si O O O O O O O O O O Hf O Hf Hf Hf O O Hf O O O O O O Hf Hf O Hf Hf O O Hf Hf O O Hf Hf Hf O O O Hf O Hf O Hf Hf O O O O O Hf O O Hf O O O O O O O O O O Hf O O O O O Hf O O Hf O O O Hf O O Ce Ce O O O O Sn Sn O O O Sn O O O O Ce O O Ce Sn O", "tags": "011111111000010101011101111100100011001111100111110000000001000010010111211122221121122112212122121221212111221211121122111121211211222121222221111111111111111111111111", "positions_angstrom": [[6.223, 4.49, 6.803], [5.61, 4.667, 9.625], [0.052, 2.116, 11.524], [2.882, 3.425, 10.69], [-0.036, 9.424, 13.92], [2.178, 7.234, 12.132], [1.19, 4.9, 9.29], [0.647, 5.904, 14.248], [2.035, 8.746, 11.509], [4.187, 0.811, 6.153], [7.568, 8.087, 6.254], [6.368, 3.982, 8.331], [7.666, 4.291, 6.055], [4.903, 7.544, 12.757], [9.73, 7.758, 7.736], [4.208, 2.66, 11.258], [4.166, 2.169, 8.347], [7.808, 0.99, 12.297], [9.373, 4.705, 7.99], [9.18, 1.979, 12.569], [4.028, 2.575, 12.871], [7.455, 7.676, 16.946], [4.89, 8.663, 6.608], [0.826, 6.779, 12.893], [9.305, 8.902, 12.892], [6.467, 5.937, 10.21], [8.664, 7.528, 13.426], [6.756, 8.98, 10.753], [3.679, 10.112, 8.446], [10.27, 10.38, 7.463], [7.237, 10.182, 9.728], [9.988, 9.17, 8.477], [6.169, 7.696, 7.063], [6.127, 0.39, 8.628], [6.117, 7.55, 10.226], [2.648, 4.892, 10.012], [9.416, 6.224, 5.706], [9.2, 7.764, 6.201], [9.974, 3.132, 10.362], [3.372, 7.223, 13.231], [1.285, 1.893, 15.153], [9.964, 8.835, 11.392], [0.821, 9.5, 10.748], [8.571, 9.499, 9.154], [10.389, 3.931, 9.002], [4.77, 7.62, 11.122], [7.693, 0.913, 10.686], [5.487, 3.547, 10.795], [2.511, 6.101, 11.053], [8.167, 10.063, 12.93], [9.216, 4.729, 6.36], [3.746, 9.859, 6.826], [6.428, 7.874, 8.687], [5.076, 3.48, 6.198], [2.205, 9.547, 6.286], [0.645, 10.102, 6.13], [0.906, 2.618, 6.46], [0.977, 9.071, 9.097], [0.717, 1.18, 5.658], [4.072, 5.142, 9.208], [3.995, 2.358, 6.727], [5.842, 6.102, 6.765], [2.51, 2.918, 6.335], [4.596, 0.791, 9.109], [4.352, 1.132, 10.666], [0.59, 2.769, 8.081], [10.373, 3.712, 5.784], [0.595, 0.646, 10.975], [10.183, 8.895, 5.435], [5.957, 6.371, 13.097], [-0.314, 0.285, 16.881], [5.254, 8.972, 13.444], [8.978, 4.752, 22.619], [6.547, 1.695, 12.927], [1.984, 1.875, 20.304], [5.456, 0.774, 18.558], [0.229, 0.617, 22.912], [5.478, 8.525, 24.009], [1.974, 3.279, 24.011], [5.478, 9.999, 22.62], [-0.058, 2.605, 19.034], [8.892, 1.656, 20.181], [5.477, 2.027, 22.426], [7.907, 2.18, 18.432], [3.583, 7.739, 18.636], [3.726, 1.982, 24.384], [0.227, 1.987, 24.384], [3.761, 0.952, 20.706], [5.576, 1.927, 20.244], [8.977, 3.281, 24.011], [1.979, 10.002, 22.626], [8.953, 6.835, 20.118], [5.474, 3.278, 24.011], [5.803, 5.362, 18.292], [0.227, 7.235, 24.385], [8.98, 8.53, 24.013], [0.662, 2.112, 17.002], [1.978, 2.029, 22.426], [7.267, 4.136, 14.295], [3.727, 0.615, 22.911], [3.725, 5.864, 22.904], [5.502, 5.131, 20.231], [5.48, 7.276, 22.422], [6.821, 3.54, 20.294], [7.223, 1.982, 24.382], [2.526, 7.21, 16.893], [1.628, 6.232, 18.452], [0.394, 9.892, 18.969], [7.228, 7.232, 24.378], [0.226, 5.869, 22.908], [2.079, 7.281, 20.231], [0.223, 4.429, 24.438], [-0.05, 8.203, 19.864], [9.67, 3.418, 16.433], [2.225, 9.303, 19.984], [3.726, 4.424, 24.432], [-0.072, 9.022, 15.824], [7.186, 6.108, 20.812], [8.983, 2.031, 22.428], [1.978, 8.528, 24.011], [3.981, 2.951, 15.315], [8.946, 10.478, 19.096], [1.954, 0.903, 18.403], [0.372, 5.933, 20.754], [7.226, 4.425, 24.434], [7.182, 0.82, 20.832], [8.98, 10.002, 22.624], [1.918, 3.777, 20.367], [8.118, 6.137, 16.317], [5.476, 4.749, 22.619], [5.881, 2.356, 14.694], [3.552, 8.933, 16.269], [3.729, 7.23, 24.378], [1.976, 7.279, 22.424], [8.988, 7.281, 22.425], [1.871, 3.658, 17.554], [7.226, 5.864, 22.907], [6.137, 3.213, 16.637], [1.974, 4.752, 22.623], [7.227, 0.614, 22.911], [3.729, 9.672, 24.436], [7.226, 9.674, 24.437], [0.23, 9.678, 24.441], [0.707, 4.558, 19.103], [5.663, 0.556, 15.585], [6.313, 9.017, 17.302], [3.82, 9.833, 18.526], [4.11, 4.032, 17.286], [6.397, 7.438, 15.567], [8.568, 8.759, 16.307], [7.948, 1.69, 15.249], [0.781, 7.014, 15.498], [2.447, 3.029, 14.015], [5.297, 9.122, 15.388], [3.692, 6.041, 20.762], [1.194, 8.796, 17.401], [0.288, 0.767, 20.744], [9.058, 3.191, 14.518], [7.923, 7.413, 18.494], [1.044, 2.856, 12.521], [3.758, 5.826, 16.332], [9.223, 5.116, 19.038], [7.694, 4.328, 17.702], [4.376, 3.441, 19.502], [9.696, 5.104, 14.12], [7.537, 0.489, 17.232], [7.516, 6.173, 14.31], [1.827, 4.838, 14.439]]}, "run_times": ["melt and quench of 2 cells with the learned potential PET-MAD, 64 runs (168 atoms): 2,200 to 5,643 s each on 4 vCPUs (AMD EPYC, Intel Xeon).", "r²SCAN relaxation, 127 runs (168 atoms): 482 to 7,716 s each on 16 vCPUs (AMD EPYC, Intel Xeon).", "HSE06 single point, 4 runs (168 atoms): 494 to 1,278 s each on 16 vCPUs (AMD EPYC, Intel Xeon)."]}